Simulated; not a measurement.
{"formula": "K4La3BiS8", "space_group": "R-3m", "property": "relaxed structure and formation energy", "method": {"name": "r²SCAN+rVV10", "program": "dft"}, "notes": ["A learned potential took the relaxation's first steps, and DFT finished it. No distortion of lower symmetry was looked for, except any that an order of spins or orbitals brings, so the crystal may be unstable against one.", "The values with spin–orbit coupling rest on a further run, with no atom moved. All the others leave it out. In our tests on four compounds of Pb, formation energies lay 0.12 eV per atom below measured enthalpies on average without the coupling, and 0.03 below with it.", "The hull is built from a list of measured and predicted phases of these elements, in the same method. Most of those were relaxed by a learned potential and then loosely by DFT, which in a few left the potential's cell as it was.", "Without spin–orbit coupling, which lowers free atoms of Tl, Pb, Bi and Po, the cohesive energy is too high.", "A label such as K1 counts that element's sites, in the structure's order.", "The formation energy is relative to bcc K, double hcp La, rhombohedral Bi and orthorhombic S₈.", "Our list of phases has no other structure of this formula, so none was compared.", "Without spin–orbit coupling, the gap in r²SCAN+rVV10 of a compound of Pb, Bi or Po can be far wider than the real one, as it is in PbTe and Bi₂Te₃.", "With spin–orbit coupling a gap in r²SCAN+rVV10 is usually too narrow, so it needn't be nearer the real one than the gap without."], "caution": "Some of these results are doubtful; see the notes after them.", "values": {"formation_energy_eV_per_atom": -1.891, "energy_above_hull_meV_per_atom": 0, "cohesive_energy_eV_per_atom": 4.61, "band_gap_eV": 2.92, "density_g_per_cm3": 3.82, "volume_Å3_per_atom": 28.19, "magnetic_order": "none", "formation_energy_with_spin_orbit_eV_per_atom": -1.869, "band_gap_with_spin_orbit_eV": 2.54, "dimensions_of_bonding": 3, "is_polar": false, "nearest_neighbours_Å": {"Bi–S": 2.87, "La–S": 2.89, "K–S": 3.2}, "neighbours": {"K1": "6 S at 3.24 Å [KS₆ octahedron, angles 83 to 97°]", "K2": "6 S (4 at 3.20 and 2 at 3.21 Å) [KS₆ octahedron, angles 81 to 99°]", "La": "6 S (2 at 2.89 and 4 at 2.90 Å) [LaS₆ octahedron, angles 85 to 95°]", "Bi": "6 S at 2.87 Å [BiS₆ octahedron, angles 86 to 94°]", "S1": "3 La at 2.89 Å and 3 K at 3.21 Å", "S2": "1 Bi at 2.87 Å, 2 La at 2.90 Å and 3 K (2 at 3.20 and 1 at 3.24 Å)"}, "lowest_mixture_of_other_formulas": [{"formula": "KLaS2", "space_group": "R-3m", "share_of_atoms": 0.75, "formation_energy_eV_per_atom": -2.205, "structure_is_from": "the Materials Project"}, {"formula": "KBiS2", "space_group": "R-3m", "share_of_atoms": 0.25, "formation_energy_eV_per_atom": -0.952, "structure_is_from": "the Materials Project"}], "energy_above_that_mixture_meV_per_atom": 0}, "structure": {"cell": {"a": 8.464, "c": 21.81}, "sites": [["K", "3a", 0, 0, 0], ["K", "9e", 0.5, 0, 0], ["La", "9d", 0.5, 0, 0.5], ["Bi", "3b", 0, 0, 0.5], ["S", "6c", 0, 0, 0.2376], ["S", "18h", 0.1646, 0.8354, 0.5709]], "relaxed_in": "r²SCAN+rVV10", "before_relaxation": {"source": "a calculated one from the Alexandria database", "space_group": "R-3m", "cell": {"a": 8.517, "c": 22.155}, "sites": [["K", "3a", 0, 0, 0], ["K", "9e", 0.5, 0, 0], ["La", "9d", 0.5, 0, 0.5], ["Bi", "3b", 0, 0, 0.5], ["S", "6c", 0, 0, 0.2359], ["S", "18h", 0.1648, 0.8352, 0.5696]]}}, "notes_on_the_results": {"notes": ["Through its 6 S, La shares edges with 4 La and 2 Bi. Through its 6 S, Bi shares edges with 6 La. That count leaves out K.", "No moments survive from a start with parallel spins.", "Whether the band gap is direct is left open, since the calculated cell is nearly 4 copies of a smaller one, whose bands it folds together."], "on_the_method": {"known_error": "On compounds with a large volume per atom in our tests, it missed measured formation enthalpies by 0.06 eV per atom and volumes by 1.7% on average. Its competing phases and elements may have used any of our builds. Put on one zero, their energies agreed within 0.13 meV per atom in nine of ten, but about one magnetic run in fifty ended in another state."}}, "run_times": {"relaxation_and_ground_state": ["The learned potential PET-MAD, first guess at the structure, which DFT may not use (16 atoms): 11 s on 4 vCPUs (AMD EPYC).", "r²SCAN+rVV10 single point, 3 runs (16 atoms): from 14 s (16 k-points) to 33 s (108 k-points) on 4 vCPUs (Intel Xeon), summing to 70 s.", "r²SCAN+rVV10 relaxation (16 atoms, 3×3×3 k-mesh, 5 steps): 13 s on 16 vCPUs (Intel Xeon).", "r²SCAN+rVV10 single point with band energies, 2 runs (16 atoms, 3×3×3 k-mesh): 9 s (bands at 36 k-points) and 19 s (bands at 24 k-points) on 16 vCPUs (Intel Xeon).", "r²SCAN+rVV10 single point with band energies (16 atoms, 3×3×3 k-mesh, bands at 15 k-points): 34 s on 4 vCPUs (Intel Xeon).", "r²SCAN+rVV10+SOC single point with band energies, 2 runs (16 atoms, 16 k-points): 12 s (bands at 9 k-points) and 13 s (with a search for the band edges over many further k-points) on 16 vCPUs (Intel Xeon).", "Together these used 25 vCPU-minutes."]}}